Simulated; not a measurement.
{"material": "amorphous SiO₂/largely crystalline HfO₂ with an oxide layer of 50% Ga and 50% Tc", "family": "dipole layers between amorphous silica and largely crystalline hafnia", "design": {"dopant": "Ga", "codopant": "Tc", "share": 50}, "added_cations_1e14_per_cm2": {"Ga": 3.63, "Tc": 3.63}, "method": "Learned potentials made this structure. NEP89 quenched the two films, and PET-MAD relaxed them, and then, with every mass set to 25 u, melted the middle of the stack at 5000 K, held it at 3200 K for 4.5 ps, cooled it to 1400 K in 9 ps and then to 100 K, and relaxed it. r²SCAN at 500 eV (PAW, Γ point, dipole correction) then relaxed it for up to 12 steps, towards 0.12 eV/Å. Atoms tagged 0 stayed where the potentials put them, and those tagged 2 moved as one body. The undoped stacks' and crystalline oxides' values were calculated beforehand in the DFT code, with the same PAW files. A threshold shift is the vacuum step of a blank, which is the same stack with a layer of HfO₂, less this stack's. In trials with Tc alone, no chain of bonds joined the silica to the hafnia in 8 of 11 cells. The shift of such a cell is that of two separate faces with the oxide between them, and not of a bonded gate stack.", "check_against_measurements": "This method missed its check: for six elements, differences between mean shifts were 0.32 V off, where 0.25 was allowed and predicting no change gives 0.44. That supports a large change's direction, and not its size. The other quantities are unchecked. No measured shift was compared for Ga. No measured shift was compared for Tc.", "limits": "There is no silicon channel, gate metal or fixed charge, and the layer was put at the interface by hand. The potentials have no explicit long-range electrostatics. PET-MAD's energies favour large dipoles more than r²SCAN's do, so it probably exaggerates differences between layers. The slab's free faces can set its gap. The melt's height is fixed by an assumed volume for each oxide, which the added thickness mostly repeats.", "note": "This is one small glass. Its step scatters from glass to glass by 0.6 to 1.2 V, depending on the layer, so only the mean of many is a prediction. A state's shares are as the DFT code divides it among the atoms, and another division would give other shares.", "zero_of_the_shifts": "The blank only adds HfO₂ to HfO₂, which should shift nothing, yet its vacuum step lies 0.26 ± 0.05 V from that of the stack with no layer, for an unknown cause. So the zero of these shifts is unsure by about that much, and those from the blank were mostly more negative than the measured ones. This layer's mean shift is negative from the blank and positive from the stack with no layer, so the calculation doesn't show which way it moves a threshold.", "threshold_shift_of_all_cells_V": {"mean": -0.066, "standard_error": 0.079, "cells": 108, "mean_from_the_stack_with_no_layer": 0.228}, "r2SCAN": {"vacuum_step_hafnia_less_silica_eV": -0.212, "slab_gap_eV": 1.028, "highest_filled_state_shares": {"O": 0.95, "Si": 0.0, "Hf": 0.04, "Tc": 0.0, "Ga": 0.0}, "lowest_empty_state_shares": {"O": 0.47, "Si": 0.0, "Hf": 0.03, "Tc": 0.49, "Ga": 0.01}, "threshold_shift_V": -1.732, "largest_force_left_eV_per_angstrom": 0.116, "dopants": {"Ga": {"effective_coordination_number": 4.14, "oxygen_bond_angstrom": 1.869, "share_of_its_oxygens_on_Si": 0.36, "share_of_its_oxygens_on_Hf": 0.36}, "Tc": {"effective_coordination_number": 4.26, "oxygen_bond_angstrom": 1.746, "share_of_its_oxygens_on_Si": 0.11, "share_of_its_oxygens_on_Hf": 0.39}}, "Si_O_Si_bridges": 44, "oxygens_on_one_Si": 7, "O_O_bonds": 0}, "structure_from_the_learned_potentials": {"cell_angstrom": [10.5, 10.5, 31.0], "elements": "O O O O O Si Si O Si Si Si Si O O O O O O Si O O O Si O Si Si O Si Si O O O O O O Si O O O O Si O O O O Si Si Si O O O Si Si Si O O O O O O O Si O O O Si O O Si Si O O Hf Hf O Hf Hf O Hf O O O O O Hf O O O O Hf O O Hf Hf Hf Hf Hf O Hf O O Hf Hf O O O O O O O O Hf O O Hf O Hf O O O O O Hf O O Hf O O O O O Hf O O O O Hf O Hf O O O Hf O O O Tc O O Tc O O O O O O O O Ga Tc O O O O O O Ga Ga O Tc O Ga", "tags": "1110001010101101001111000100110001011100111010110101001111011100011100002121211222111211111221211111222121112222222222212111111221222111211212221111111111111111111111111111", "positions_angstrom": [[9.736, 1.43, 12.128], [1.239, 7.782, 10.215], [8.292, 8.442, 14.699], [3.056, 2.138, 5.569], [9.836, 2.84, 7.861], [6.588, 8.017, 8.818], [0.271, 8.74, 11.419], [6.633, 6.939, 7.614], [2.823, 8.231, 9.638], [5.746, 5.693, 7.126], [7.024, 3.62, 11.279], [9.728, 3.36, 6.307], [9.512, 9.131, 10.525], [4.059, 1.078, 13.396], [7.892, 8.933, 8.664], [1.164, 10.088, 11.446], [4.562, 0.267, 6.736], [6.863, 2.815, 7.802], [6.359, 6.707, 11.739], [1.823, 1.873, 12.273], [7.116, 2.304, 12.299], [6.322, 7.234, 10.2], [1.737, 2.535, 6.402], [1.404, 1.349, 7.478], [3.181, 6.99, 6.982], [0.81, 6.068, 10.291], [0.522, 5.616, 8.811], [4.098, 9.515, 7.603], [7.374, 8.966, 13.501], [3.365, 8.942, 13.538], [2.936, 9.624, 8.754], [5.341, 8.984, 8.492], [10.031, 4.957, 6.432], [5.843, 9.445, 13.849], [1.696, 6.51, 6.58], [0.675, 1.146, 11.455], [3.524, 8.221, 11.064], [2.565, 6.451, 13.044], [3.284, 7.019, 8.616], [5.412, 4.876, 8.487], [4.38, 10.101, 14.036], [0.62, 1.694, 9.94], [8.606, 3.877, 11.046], [1.871, 3.975, 7.171], [6.502, 5.09, 11.798], [6.883, 3.196, 6.207], [2.158, 4.943, 12.532], [2.926, 2.262, 13.353], [3.531, 8.483, 6.48], [3.292, 3.81, 12.976], [0.426, 2.668, 5.447], [3.586, 7.627, 12.602], [5.512, 3.273, 8.602], [0.095, 1.511, 8.434], [10.02, 6.204, 11.177], [8.792, 5.575, 13.853], [2.055, 5.227, 10.895], [0.728, 4.408, 13.003], [6.562, 4.777, 6.077], [7.859, 0.619, 10.385], [7.961, 10.314, 12.864], [8.675, 10.047, 9.487], [9.449, 0.382, 8.336], [4.343, 6.039, 6.402], [8.344, 2.953, 5.599], [8.144, 1.092, 11.935], [5.92, 3.065, 10.167], [5.038, 6.974, 12.622], [0.892, 5.282, 7.272], [4.426, 1.811, 6.36], [4.299, 2.592, 7.783], [5.72, 2.302, 5.512], [7.463, 1.903, 25.123], [0.481, 2.934, 21.446], [2.21, 0.76, 25.543], [0.564, 8.123, 21.293], [3.963, 1.91, 25.123], [7.136, 0.506, 15.879], [0.559, 6.709, 17.535], [2.207, 6.013, 25.551], [0.46, 3.163, 23.544], [9.21, 8.453, 25.492], [4.064, 9.525, 20.006], [0.293, 6.803, 19.597], [3.958, 2.934, 21.425], [5.715, 0.759, 25.546], [5.727, 4.335, 21.866], [4.302, 10.336, 15.671], [7.624, 1.5, 19.823], [7.445, 3.025, 21.436], [9.113, 1.785, 21.684], [0.458, 5.688, 23.736], [3.958, 7.163, 25.121], [2.4, 0.324, 20.149], [9.211, 9.821, 24.014], [5.686, 5.57, 20.145], [7.436, 8.047, 21.392], [5.811, 1.792, 21.702], [9.142, 5.518, 20.003], [9.244, 7.079, 21.537], [9.208, 6.011, 25.554], [0.46, 1.906, 25.124], [5.712, 9.824, 24.018], [7.471, 9.622, 20.111], [5.71, 6.015, 25.55], [2.231, 9.512, 21.92], [2.152, 5.725, 17.991], [7.44, 4.302, 15.961], [7.463, 0.438, 23.726], [5.71, 3.201, 25.498], [9.211, 3.198, 25.506], [2.21, 9.827, 24.014], [2.207, 8.454, 25.486], [0.459, 8.414, 23.534], [7.461, 7.16, 25.123], [0.459, 0.441, 23.728], [9.21, 4.57, 24.031], [7.47, 3.161, 23.545], [5.706, 8.456, 25.492], [5.706, 9.516, 21.935], [3.961, 8.415, 23.534], [7.414, 6.738, 19.816], [2.312, 5.482, 19.983], [4.02, 6.745, 19.866], [9.497, 10.356, 18.67], [5.678, 0.295, 20.338], [2.158, 6.945, 21.494], [7.465, 8.41, 23.536], [3.959, 5.687, 23.738], [9.366, 5.49, 17.766], [3.964, 0.441, 23.73], [5.71, 4.575, 24.028], [2.212, 3.201, 25.498], [2.142, 0.557, 18.181], [7.432, 4.232, 19.857], [4.974, 5.476, 15.259], [0.458, 7.162, 25.12], [5.717, 6.998, 21.677], [3.936, 8.103, 21.411], [9.209, 0.754, 25.544], [9.395, 9.717, 21.652], [7.462, 5.687, 23.737], [2.207, 4.574, 24.027], [3.962, 3.163, 23.541], [5.686, 0.44, 18.167], [0.747, 8.54, 16.918], [0.974, 2.425, 16.142], [4.985, 3.058, 16.535], [3.974, 4.247, 19.915], [9.034, 0.428, 20.264], [5.671, 5.389, 17.941], [2.227, 4.286, 21.876], [1.085, 9.223, 19.728], [2.21, 1.815, 21.587], [6.28, 8.61, 16.87], [10.242, 3.51, 15.6], [0.445, 4.254, 19.961], [0.107, 8.157, 12.87], [9.122, 5.101, 15.862], [5.747, 4.558, 16.432], [0.15, 0.978, 16.424], [4.084, 1.531, 19.957], [1.578, 3.074, 17.542], [9.16, 4.334, 21.849], [7.423, 7.73, 12.418], [0.264, 1.229, 20.165], [9.606, 7.28, 14.145], [9.538, 4.823, 12.339], [2.279, 2.245, 14.88], [5.872, 10.212, 16.635], [10.413, 6.424, 15.574], [0.769, 9.935, 17.969]]}, "structure_after_r2SCAN": {"cell_angstrom": [10.5, 10.5, 31.0], "elements": "O O O O O Si Si O Si Si Si Si O O O O O O Si O O O Si O Si Si O Si Si O O O O O O Si O O O O Si O O O O Si Si Si O O O Si Si Si O O O O O O O Si O O O Si O O Si Si O O Hf Hf O Hf Hf O Hf O O O O O Hf O O O O Hf O O Hf Hf Hf Hf Hf O Hf O O Hf Hf O O O O O O O O Hf O O Hf O Hf O O O O O Hf O O Hf O O O O O Hf O O O O Hf O Hf O O O Hf O O O Tc O O Tc O O O O O O O O Ga Tc O O O O O O Ga Ga O Tc O Ga", "tags": "1110001010101101001111000100110001011100111010110101001111011100011100002121211222111211111221211111222121112222222222212111111221222111211212221111111111111111111111111111", "positions_angstrom": [[9.779, 1.472, 12.099], [1.261, 7.799, 10.195], [8.288, 8.455, 14.674], [3.056, 2.138, 5.569], [9.836, 2.84, 7.861], [6.588, 8.017, 8.818], [0.306, 8.774, 11.386], [6.633, 6.939, 7.614], [2.84, 8.236, 9.641], [5.746, 5.693, 7.126], [7.052, 3.637, 11.271], [9.728, 3.36, 6.307], [9.539, 9.134, 10.496], [4.052, 1.138, 13.457], [7.892, 8.933, 8.664], [1.195, 10.122, 11.385], [4.562, 0.267, 6.736], [6.863, 2.815, 7.802], [6.383, 6.725, 11.732], [1.87, 1.894, 12.25], [7.156, 2.321, 12.289], [6.319, 7.226, 10.185], [1.737, 2.535, 6.402], [1.404, 1.349, 7.478], [3.181, 6.99, 6.982], [0.828, 6.089, 10.281], [0.522, 5.616, 8.811], [4.098, 9.515, 7.603], [7.409, 9.001, 13.461], [3.416, 8.98, 13.55], [2.936, 9.624, 8.754], [5.341, 8.984, 8.492], [10.031, 4.957, 6.432], [5.889, 9.534, 13.759], [1.696, 6.51, 6.58], [0.717, 1.18, 11.432], [3.54, 8.252, 11.065], [2.585, 6.494, 13.025], [3.284, 7.019, 8.616], [5.412, 4.876, 8.487], [4.426, 10.148, 14.04], [0.645, 1.73, 9.921], [8.632, 3.908, 11.034], [1.871, 3.975, 7.171], [6.529, 5.107, 11.792], [6.883, 3.196, 6.207], [2.188, 4.987, 12.506], [2.927, 2.327, 13.359], [3.531, 8.483, 6.48], [3.326, 3.855, 12.934], [0.426, 2.668, 5.447], [3.62, 7.665, 12.608], [5.512, 3.273, 8.602], [0.095, 1.511, 8.434], [10.04, 6.241, 11.161], [8.818, 5.672, 13.81], [2.094, 5.269, 10.868], [0.758, 4.441, 12.955], [6.562, 4.777, 6.077], [7.875, 0.622, 10.387], [8.062, 10.335, 12.858], [8.679, 10.046, 9.485], [9.449, 0.382, 8.336], [4.343, 6.039, 6.402], [8.344, 2.953, 5.599], [8.19, 1.114, 11.927], [5.94, 3.075, 10.165], [5.063, 6.999, 12.608], [0.892, 5.282, 7.272], [4.426, 1.811, 6.36], [4.299, 2.592, 7.783], [5.72, 2.302, 5.512], [7.542, 2.292, 25.04], [0.555, 3.312, 21.373], [2.289, 1.149, 25.459], [0.628, 8.478, 21.235], [4.041, 2.299, 25.04], [7.223, 0.629, 15.736], [0.592, 6.946, 17.455], [2.286, 6.402, 25.467], [0.538, 3.552, 23.461], [9.289, 8.842, 25.409], [4.127, 9.889, 19.881], [0.347, 7.141, 19.51], [4.02, 3.294, 21.336], [5.793, 1.149, 25.463], [5.802, 4.706, 21.788], [4.427, 10.351, 15.682], [7.687, 1.896, 19.749], [7.492, 3.402, 21.37], [9.17, 2.149, 21.639], [0.536, 6.078, 23.653], [4.036, 7.552, 25.037], [2.463, 0.678, 20.026], [9.289, 10.21, 23.93], [5.763, 5.959, 20.093], [7.509, 8.426, 21.331], [5.863, 2.162, 21.61], [9.209, 5.876, 19.962], [9.313, 7.455, 21.48], [9.286, 6.4, 25.47], [0.538, 2.295, 25.04], [5.79, 10.214, 23.934], [7.526, 10.014, 20.059], [5.788, 6.405, 25.466], [2.313, 9.893, 21.81], [2.231, 6.048, 17.917], [7.387, 4.601, 15.943], [7.541, 0.827, 23.642], [5.788, 3.591, 25.414], [9.29, 3.587, 25.422], [2.288, 10.216, 23.931], [2.285, 8.844, 25.403], [0.538, 8.804, 23.45], [7.539, 7.55, 25.039], [0.538, 0.831, 23.644], [9.288, 4.96, 23.948], [7.548, 3.55, 23.461], [5.785, 8.845, 25.409], [5.746, 9.895, 21.837], [4.039, 8.804, 23.451], [7.494, 7.12, 19.756], [2.398, 5.851, 19.908], [4.092, 7.126, 19.798], [9.481, 10.757, 18.588], [5.729, 0.672, 20.25], [2.226, 7.315, 21.419], [7.543, 8.799, 23.453], [4.038, 6.077, 23.654], [9.409, 5.714, 17.708], [4.042, 0.83, 23.647], [5.789, 4.965, 23.945], [2.29, 3.59, 25.414], [2.098, 0.888, 18.049], [7.49, 4.602, 19.788], [4.971, 5.9, 15.239], [0.537, 7.552, 25.036], [5.79, 7.378, 21.615], [4.004, 8.492, 21.334], [9.287, 1.144, 25.46], [9.458, 10.093, 21.567], [7.54, 6.076, 23.653], [2.286, 4.963, 23.943], [4.04, 3.552, 23.458], [5.819, 0.78, 18.055], [0.638, 8.794, 16.861], [0.805, 2.588, 16.011], [4.886, 3.476, 16.518], [4.059, 4.619, 19.843], [9.084, 0.826, 20.202], [5.713, 5.796, 17.895], [2.294, 4.643, 21.782], [1.089, 9.591, 19.66], [2.266, 2.171, 21.454], [6.49, 8.823, 17.0], [10.039, 3.59, 15.381], [0.519, 4.598, 19.879], [0.166, 8.218, 12.843], [9.134, 5.27, 15.86], [5.708, 4.939, 16.403], [0.062, 1.094, 16.256], [4.143, 1.895, 19.838], [1.258, 3.291, 17.433], [9.233, 4.709, 21.76], [7.442, 7.782, 12.362], [0.289, 1.608, 20.073], [9.655, 7.358, 14.108], [9.555, 4.87, 12.334], [2.208, 2.416, 14.847], [6.02, 10.377, 16.621], [10.507, 6.51, 15.497], [0.757, 10.201, 17.899]]}, "run_times": ["melt and quench of 2 cells with the learned potential PET-MAD, 64 runs (172 atoms): 3,094 to 6,171 s each on 4 vCPUs (AMD EPYC, Intel Xeon).", "r²SCAN relaxation, 128 runs (172 atoms): 133 to 1,219 s each on 16 vCPUs (AMD EPYC, Intel Xeon).", "HSE06 single point, 4 runs (172 atoms): 680 to 1,584 s each on 16 vCPUs (AMD EPYC, Intel Xeon)."]}